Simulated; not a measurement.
{"formula": "Sr2Hf3O8", "space_group": "C2/m", "property": "large polarons", "method": {"name": "r²SCAN, by Fröhlich's model and Feynman's solution of it, from the band masses, the Born charges and the vibrations at Γ", "program": "dft", "known_error": "In our tests on six simple semiconductors and halides, the electrons' coupling lay within 20% of the value that follows from measurements in five (listed by Devreese, arXiv:cond-mat/0004497) and was half of it in CuCl (whose measured phonon we took from memory), and holes, edges of d or f bands and compounds of Pb, Bi or Po weren't tested."}, "notes": ["Spin–orbit coupling is left out. Where an edge is made of the levels of Hf, other than s levels, it can change that carrier's mass severalfold, and the other values change with the mass.", "Masses are in electron masses, at the polar phonons' energy from each band edge, and α is the Fröhlich coupling. The model leaves out short-range forces, which can trap a carrier whatever its α.", "Here k is in the reciprocal vectors of the cell that is given.", "The remaining notes are on the crystal's structure and ground state.", "The gap in r²SCAN is typically 20 to 30% too narrow, by our tests."], "structure": {"cell": {"a": 11.859, "b": 6.515, "c": 5.451, "beta": 110.71}, "sites": [["Sr", "4i", 0.2798, 0, 0.8409], ["Hf", "2a", 0, 0, 0], ["Hf", "4h", 0, 0.2629, 0.5], ["O", "4i", 0.0961, 0, 0.4071], ["O", "4i", 0.3969, 0, 0.5445], ["O", "8j", 0.1027, 0.2169, 0.8912]], "relaxed_in": "r²SCAN", "starting_structure": "a calculated one from the Alexandria database"}, "values": {"electron_frohlich_coupling": null, "electron_polaron_binding_meV": null, "electron_polaron_mass_m_e": null, "hole_frohlich_coupling": 5.73, "hole_polaron_binding_meV": null, "hole_polaron_mass_m_e": null, "mean_longitudinal_polar_phonon_meV": 68}, "ground_state": {"method": "r²SCAN", "program": "dft", "energy_above_hull_meV_per_atom": 69, "magnetic_order": "none"}, "notes_on_the_results": {"notes": ["ε∞ is 3.53 and ε₀ is 14.2, and 1/ε∞ − 1/ε₀, as a mean over directions, is 0.211. The longitudinal polar modes that screen most lie between 46 and 81 meV.", "Electrons, at the zone-boundary point k = (0, 0, 0.5): the conductivity mass is 1.3, and α uses ⟨√m⟩² = 1.4. Summed over the polar modes, α is 3.66, and with a mean phonon of 67 meV the length √(ħ/2mω) is 6.3 Å. The polaron is bound by 259 meV, and its mass is 3.1. With the band's anisotropy, the coupling adds to the polaron's mass, to first order, as α = 4.04 would in a round band. By direction and band, the masses run from about 0.68 to 2.5 or more, so one mass stands for them only roughly. None of these numbers for the electrons counts as a value, since in r²SCAN another valley at Γ, or a flat stretch of the band, lies within 0.05 eV of their edge, and the model leaves that out.", "Holes, at a point near k = (0, 0.49, 0.5): the conductivity mass is 3.1, and α uses ⟨√m⟩² = 3.5. Summed over the polar modes, α is 5.73, and with a mean phonon of 67 meV the length √(ħ/2mω) is 4.0 Å. The polaron is bound by 424 meV, and its mass is 28. With the band's anisotropy, the coupling adds to the polaron's mass, to first order, as α = 7.29 would in a round band. By direction and band, the masses run from about 1.4 to 22 or more, so one mass stands for them only roughly. The polaron's binding and mass count as no value, since so strongly coupled a carrier may well trap itself and hop, which a large polaron's model doesn't describe. Another valley at a point near k = (0, 0.65, 0), 0.06 eV further from the gap, is left out.", "Each band within 0.12 eV of an edge is calculated out to 0.4 Å⁻¹ from it, and interpolated smoothly between the calculated directions. The conductivity mass is from the carriers' mean squared speed in those bands, by Boltzmann's weights. Their kT is set to two fifths of the phonons' energy, so that a parabolic band's current would be carried at that energy.", "For the coupling and the range of masses, a band is taken as a parabola in each direction, which understates α and the polaron's mass where it flattens further out. Where it doesn't reach the phonons' energy, the parabola is fitted where it comes nearest to that, and is rough. In the coupling, a split-off band counts by its Boltzmann factor at 300 K, or is left out if it's over 0.04 eV away and flat in some direction. A polaron's mass is the conductivity mass times the factor that Feynman's whole solution gives for the ellipsoid that best fits its band."]}, "run_times": {"this_property": ["r²SCAN DFPT Γ-point phonons, permittivity and Born charges with their ground state (13 atoms, 48 k-points, further k-points of its own for the field's response): 5 s on one H100 GPU.", "r²SCAN single point with band energies, 2 runs (13 atoms, 48 k-points): 11 s (bands at 105 k-points) and 12 s (bands at 197 k-points) on 16 vCPUs (AMD EPYC).", "r²SCAN single point with band energies, 6 runs (13 atoms, 48 k-points): from 9 s (bands at 19 k-points) to 15 s (bands at 25 k-points) on 4 vCPUs (AMD EPYC), summing to 66 s.", "Together these used 11 vCPU-minutes and 5 s of an H100."]}}